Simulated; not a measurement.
{"material": "amorphous W₇₆Ni₂₄", "nominal_atomic_percent": {"Ni": 24.0, "W": 76.0}, "how_its_cells_were_made": "The learned potential PET-MAD-S 1.6 cooled 6 melts of about 100 atoms (starting temperature 2700 to 2900 K) at 21 to 23 K/ps, with its pressure corrected to DFT's, to 45% of their starting temperature, and then to 300 K in a few ps. VASP, in r²SCAN at one k-point, without spin, then relaxed each glass's atoms and volume at 0 K. So fast a quench leaves more disorder than a real glass has, and the composition may really crystallise or unmix.", "cell": "Number 3 of 5. One cell's values scatter about the glass's.", "atoms_in_the_cell": {"Ni": 24, "W": 76}, "structure": {"method": "A learned potential's quench, relaxed in r²SCAN by VASP.", "cubic_cell_side_angstrom": 11.429, "positions_angstrom": {"Ni": [[6.77, 6.97, 8.84], [10.13, 5.49, 0.05], [2.82, 7.4, 9.66], [2.13, 0.28, 10.24], [3.45, 3.2, 0.49], [5.52, 9.64, 4.93], [8.31, 3.4, 8.25], [8.02, 7.72, 2.66], [3.5, 4.51, 9.83], [7.65, 6.4, 0.57], [8.86, 10.65, 6.47], [4.84, 9.84, 0.74], [1.24, 9.31, 9.82], [1.7, 8.23, 4.77], [11.3, 7.7, 8.44], [4.54, 2.35, 9.72], [9.23, 8.24, 6.65], [2.13, 1.44, 6.31], [3.05, 5.75, 0.56], [4.01, 7.78, 5.6], [10.51, 2.55, 8.11], [8.0, 9.13, 4.62], [4.85, 11.4, 2.7], [8.62, 6.1, 7.6]], "W": [[11.34, 2.36, 4.39], [8.52, 6.39, 4.97], [6.86, 5.19, 2.77], [7.08, 0.18, 4.26], [9.12, 7.57, 9.8], [8.79, 1.51, 2.89], [6.16, 2.03, 7.58], [8.2, 3.63, 1.01], [1.08, 4.45, 11.02], [6.76, 8.67, 10.91], [0.03, 0.6, 2.39], [9.67, 1.09, 0.41], [6.46, 9.52, 2.55], [3.89, 0.62, 8.07], [8.52, 0.79, 8.55], [5.26, 7.14, 1.48], [4.38, 4.5, 2.59], [3.78, 3.46, 7.2], [0.91, 3.7, 6.69], [6.56, 7.62, 6.41], [1.81, 4.04, 2.24], [11.13, 6.56, 6.35], [3.62, 9.86, 10.01], [9.13, 10.23, 2.18], [1.51, 10.89, 7.93], [3.27, 10.16, 6.05], [5.95, 11.15, 9.72], [2.94, 6.61, 3.21], [5.94, 4.33, 8.86], [4.37, 0.9, 5.08], [6.0, 2.82, 4.6], [0.68, 9.2, 2.6], [7.1, 2.14, 10.46], [0.04, 9.47, 6.05], [2.12, 8.18, 7.39], [0.5, 7.16, 10.78], [0.57, 6.42, 1.81], [2.74, 3.51, 4.66], [1.62, 11.25, 4.38], [0.04, 10.25, 0.24], [5.83, 2.37, 1.99], [1.11, 1.84, 0.32], [10.1, 11.06, 4.42], [1.72, 2.5, 8.92], [9.46, 5.76, 2.39], [8.73, 10.4, 10.68], [4.96, 6.76, 10.39], [1.76, 5.51, 8.44], [11.04, 0.78, 6.68], [6.92, 0.19, 0.97], [5.59, 4.46, 0.11], [10.24, 9.87, 8.48], [7.06, 4.52, 6.25], [2.48, 10.82, 1.39], [11.14, 0.55, 9.64], [5.83, 7.33, 3.94], [8.56, 1.82, 5.89], [8.87, 3.8, 4.0], [2.9, 1.62, 2.7], [2.72, 8.2, 0.74], [4.92, 8.85, 8.03], [9.85, 8.06, 0.85], [8.09, 5.06, 10.05], [6.32, 11.04, 6.8], [10.11, 3.1, 10.38], [4.33, 0.88, 0.22], [2.29, 5.93, 5.86], [10.31, 7.94, 3.94], [7.62, 9.34, 8.33], [4.77, 5.27, 5.19], [0.15, 5.2, 4.18], [3.62, 9.17, 3.22], [4.38, 6.18, 7.72], [9.8, 4.2, 6.37], [10.78, 3.44, 1.77], [10.65, 5.13, 8.87]]}}, "density": {"method": "The volume that VASP's r²SCAN gave after the learned potential's quench.", "known_error": "Against 31 measured amorphous metals it was 3% high on average, and its root-mean-square error in a change was 9%.", "g_per_cm3": 17.1}, "resistivity": {"method": "Calculated by the Kubo–Greenwood formula, in r²SCAN without spin, by our plane-wave PAW DFT code, at 500 eV on a shifted 3×3×3 mesh. The formula's delta function is broadened to a half-width of 0.1 eV at 1/e of its height. The conductivity is averaged over the axes. The structure is VASP's relaxed one, with no thermal motion, so the temperature enters only by the Fermi function. Spin–orbit coupling, localisation beyond the cell, and a real sample's impurities, voids and surfaces are left out.", "known_error": "It narrowly missed our bar on 93 measured amorphous metals with under 40% of Mn, Fe and Co. It was about 10% low on average, and the root-mean-square error of the logarithm was 26% (32% among films), against 53% for one constant. By a split made afterwards, the 71 that are based on transition metals give 21% against 28%, with 83% of clearly different pairs in the right order, where our bar is 85%. All ten that measure over 300 µΩ cm came out at 0.4 to 0.7 of that. Only one of the 93 held nitrogen, and none was a boride or phosphide of an early transition metal.", "at_300_k_microohm_cm": 140.0, "at_other_broadenings_microohm_cm": {"0.05 eV": 146.0, "0.2 eV": 132.0, "0.4 eV": 129.0}, "notes_on_the_results": {"cautions": ["Among the checked alloys that were calculated at 100 to 200 µΩ cm, one constant did as well as this method (22%), so a small difference from another such alloy may not be real."]}}, "density_of_states": {"method": "Our sums over the same levels, in r²SCAN without spin, by our plane-wave PAW DFT code, each broadened by exp(−x²/s²) with s = 0.15 eV, and counting both spins.", "known_error": "It wasn't checked against measurements. A measured Sommerfeld coefficient is larger than the bare one, by the electrons' coupling to vibrations and spins.", "at_the_fermi_level_per_ev_and_atom": 0.75}, "run_times": ["r²SCAN ground state and Kubo–Greenwood sums in our DFT code (100 atoms): 278 s on 16 vCPUs (AMD EPYC)."]}